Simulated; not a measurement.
{"formula": "Fe2PtCu", "space_group": "Cmmm", "property": "plasma frequency and Fermi velocity", "method": {"name": "r²SCAN", "program": "The DFT code and BoltzTraP2 26.3.1", "known_error": "In our tests on 28 metals, its plasma frequencies missed the measured ones by 13% in the median and were mostly too high, most of all in the magnets Fe and FeSn, at 1.7 and 2.6 times the measured."}, "notes": ["BoltzTraP2 interpolated the bands from 558 irreducible k-points. The sums over the Fermi surface are at 300 K, without spin–orbit coupling. The plasma frequency is Drude's, unscreened. All electrons are taken to have one mean free path λ, which isn't calculated. Correlations that make electrons heavier are left out.", "These are the figures of the magnetic order that is given, and can change much with that order.", "The remaining notes are on the crystal's structure and ground state.", "r²SCAN puts the magnetic metals Cr, Fe and Co too low in energy beside many of their compounds, so one that has been made can seem unstable, most of all where that element is among its competing phases.", "r²SCAN can give a metal moments that are too large, or that the real one lacks, and can choose the wrong order."], "values": {"plasma_frequency_eV": 6.26, "rms_fermi_velocity_1e5_m_per_s": 6.25, "resistivity_times_mean_free_path_1e-16_ohm_m2": 9.34, "lowest_plasma_frequency_eV": 6.16, "highest_plasma_frequency_eV": 6.36, "resistivity_times_mean_free_path_along_best_axis_1e-16_ohm_m2": 8.39, "resistivity_times_mean_free_path_along_worst_axis_1e-16_ohm_m2": 10.5, "spin_polarisation_of_current_percent": 52}, "structure": {"cell": {"a": 5.16, "b": 7.547, "c": 2.667}, "sites": [["Fe", "4e", 0.25, 0.25, 0], ["Pt", "2c", 0.5, 0, 0.5], ["Cu", "2d", 0, 0, 0.5]], "relaxed_in": "r²SCAN", "starting_structure": "a calculated one from the Alexandria database"}, "ground_state": {"method": "r²SCAN", "program": "dft", "energy_above_hull_meV_per_atom": 66, "magnetic_order": "ferromagnetic"}, "notes_on_the_results": {"notes": ["The plasma frequency is 6.36 eV along a, 6.26 along c and 6.16 along b, with a root mean square of 6.26.", "The resistivity times λ is 8.39 × 10⁻¹⁶ Ω m² along c, 9.38 along a and 10.5 along b, with a harmonic mean of 9.34.", "The mean plasma frequency is 5.46 eV for the majority spin and 3.07 eV for the minority spin, which add in squares. In these sums the two spins have 0.14 and 0.36 states per eV and atom, with root-mean-square velocities of 10.4 and 3.60 × 10⁵ m/s. With one relaxation time, the current's spin polarisation is 52%, in favour of the majority spin."]}, "run_times": {"this_property": ["r²SCAN single point with band energies, 3 runs (4 atoms, 3,888 k-points, spin-polarised): from 17 s (bands at 320 k-points) to 44 s (bands at 230 k-points) on 16 vCPUs (Intel Xeon), summing to 92 s.", "BoltzTraP2, band interpolation and Boltzmann transport, 2 runs (4 atoms, 8 bands): 13 s (230 irreducible k-points) and 15 s (558 irreducible k-points) on 4 vCPUs (AMD EPYC).", "Together these used 26 vCPU-minutes."]}}